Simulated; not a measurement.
{"formula": "HfZrO4", "space_group": "P-4m2", "property": "infrared spectrum", "method": {"name": "r²SCAN, from the harmonic vibrations at Γ and the Born charges", "program": "dft", "known_error": "In our tests of r²SCAN on 200 measured infrared and Raman lines of 41 crystals, half of the frequencies were within 1.6% and nine in ten within 7%, soft ones worst, but no intensity was compared with a measurement."}, "notes": ["By symmetry, the optical modes are 2A1, seen in Raman spectra alone; and 3B2 + 5E, seen in both Raman and infrared spectra.", "Only a few kinds of bond are examined in naming a mode's motion, so it may also stretch others.", "The lines are at their harmonic, transverse frequencies. Stability away from Γ wasn't calculated. Intensities are areas, averaged over directions and for a mole of the formula as it's written. A relative one has the largest as 100, and is null where symmetry forbids the line. Brackets give the direction of the field that is absorbed. Only the main shares of the kinetic energy are given.", "The values leave out spin–orbit coupling.", "The remaining notes are on the crystal's structure and ground state.", "The gap in r²SCAN is typically 20 to 30% too narrow, by our tests."], "values": {"infrared_active_lines": 8, "strongest_line_cm-1": 452, "its_intensity_km_per_mol": 3483, "total_intensity_km_per_mol": 6942, "highest_polar_longitudinal_frequency_cm-1": 735, "lines": [{"frequency_cm-1": 78, "symmetry": "E (⊥ c)", "relative_intensity": 41, "raman_active": true, "kinetic_energy": "O 84%, Hf 16%", "motion": "stretches Hf–O"}, {"frequency_cm-1": 125, "symmetry": "E (⊥ c)", "relative_intensity": 6, "raman_active": true, "kinetic_energy": "Zr 65%, Hf 26%"}, {"frequency_cm-1": 256, "symmetry": "B2 (∥ c)", "relative_intensity": 4, "raman_active": true, "kinetic_energy": "Hf 43%, Zr 37%, O 20%"}, {"frequency_cm-1": 307, "symmetry": "A1", "relative_intensity": null, "raman_active": true, "kinetic_energy": "O 100%"}, {"frequency_cm-1": 334, "symmetry": "B2 (∥ c)", "relative_intensity": 47, "raman_active": true, "kinetic_energy": "O 68%, Zr 31%", "motion": "stretches Zr–O"}, {"frequency_cm-1": 444, "symmetry": "E (⊥ c)", "relative_intensity": 0, "raman_active": true, "kinetic_energy": "O 99%"}, {"frequency_cm-1": 452, "symmetry": "E (⊥ c)", "relative_intensity": 100, "raman_active": true, "kinetic_energy": "O 90%", "motion": "stretches Zr–O and Hf–O"}, {"frequency_cm-1": 600, "symmetry": "B2 (∥ c)", "relative_intensity": 0, "raman_active": true, "kinetic_energy": "O 93%"}, {"frequency_cm-1": 654, "symmetry": "A1", "relative_intensity": null, "raman_active": true, "kinetic_energy": "O 100%"}, {"frequency_cm-1": 660, "symmetry": "E (⊥ c)", "relative_intensity": 0, "raman_active": true, "kinetic_energy": "O 99%", "motion": "stretches Hf–O and Zr–O"}]}, "structure": {"cell": {"a": 3.589, "c": 5.215}, "sites": [["Hf", "1a", 0, 0, 0], ["Zr", "1c", 0.5, 0.5, 0.5], ["O", "2g", 0, 0.5, 0.1951], ["O", "2g", 0, 0.5, 0.6979]], "relaxed_in": "r²SCAN", "starting_structure": "an ordered model of a disordered alloy, made by putting other elements into a structure from the Materials Project or the Crystallography Open Database and relaxing it with the learned potential PET-OMat"}, "ground_state": {"method": "r²SCAN", "program": "dft", "energy_above_hull_meV_per_atom": 38, "magnetic_order": "none"}, "notes_on_the_results": {"notes": ["The Born charges, as means over directions and each element's atoms, are 5.31 for Hf, 5.40 for Zr and −2.68 for O. A line's dipole needn't follow from the mean Born charges, since their principal values run from −3.63 to −2.06 for O."]}, "run_times": {"this_property": ["r²SCAN DFPT Γ-point phonons, permittivity and Born charges with their ground state (6 atoms, 150 k-points, further k-points of its own for the field's response): 18 s on 4 vCPUs (AMD EPYC)."]}}